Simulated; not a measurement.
{"formula": "ZrTiAl", "space_group": "Cmcm", "property": "orbital make-up of the electronic states", "method": {"name": "r²SCAN, with Löwdin's projections of the states", "program": "our DFT code", "known_error": "In our tests on 61 crystals, our DFT code and VASP agreed within 0.05 eV on a centre and 1 point on a share nine times in ten, but another choice of orbitals often changes a share by 10 to 60% of itself, and typically moves a centre by 0.1 eV, or by 0.3 for an early metal's d and 0.7 for a metal's p."}, "notes": ["Our DFT code projects the states on free atoms' orbitals, made orthogonal by Löwdin's method, and our own script averages over energy, so counts and shares are approximate.", "A shell's centre is the mean energy of the middle 80% of its filled states, over all its element's atoms, and its marks are the means around their 10% and 90% points. Its count includes its share of the bonds, so a formally empty shell has one too.", "Energies are from the Fermi level, and states are counted down to −17 eV. A shell may have gaps between its marks, so its centre is a mean and needn't be a level. Weight in a distant band can pull a mark far out, and the centre too.", "Densities of states are of both spins, and are converged to about 5%, except beside narrow peaks and in dips. Those at the Fermi level are averaged over about 0.1 eV, so beside a steep edge they take in its tail.", "The rest of the states lies in shells that aren't named, such as most elements' outer s, or in no orbital, as between the atoms. Most metals' empty p shells aren't projected on, so their neighbours' counts and shares take in part of that weight."], "caution": "The crystal's structure or ground state is in some doubt; see the notes after the results.", "structure": {"cell": {"a": 3.822, "b": 13.583, "c": 4.323}, "sites": [["Zr", "4c", 0, 0.0819, 0.25], ["Ti", "4c", 0, 0.7518, 0.25], ["Al", "4c", 0, 0.4018, 0.25]], "relaxed_in": "r²SCAN", "starting_structure": "a calculated one from the Alexandria database"}, "values": {"filled_shells": {"Zr 4d": {"electrons_per_atom": 3.2, "centre_eV": -1.68, "lower_mark_eV": -4.3, "upper_mark_eV": -0.5}, "Ti 3d": {"electrons_per_atom": 2.9, "centre_eV": -1.19, "lower_mark_eV": -3.0, "upper_mark_eV": -0.3}, "Al 3p": {"electrons_per_atom": 2.4, "centre_eV": -2.27, "lower_mark_eV": -4.6, "upper_mark_eV": -0.7}}, "states_at_the_fermi_level_per_eV_per_atom": 0.68, "mean_states_per_eV_per_atom_in_ranges_from_the_fermi_level": {"−1.5 to 0 eV": 1.05, "−0.3 to 0 eV": 0.71, "0 to 0.3 eV": 0.8, "0 to 1.5 eV": 0.83}, "shares_at_the_fermi_level_percent": {"Ti 3d": 47, "Zr 4d": 34, "Al 3p": 12, "the rest": 6}, "states_at_the_fermi_level_per_eV_per_atom_of_its_element": {"Zr 4d": 0.7, "Ti 3d": 0.96, "Al 3p": 0.25}}, "ground_state": {"method": "r²SCAN", "program": "our DFT code", "energy_above_hull_meV_per_atom": 57, "magnetic_order": "antiferromagnetic"}, "notes_on_the_results": {"notes": ["Within 1.5 eV of the Fermi level the density of states, per eV and atom and averaged over about 0.1 eV, is highest (1.52) at −0.80 eV. It stays above half of that from −1.68 to −0.48 eV, which reaches beyond those 1.5 eV. Within 1.5 eV of the Fermi level it is lowest (0.64) at −0.05 eV.", "The remaining notes are on the crystal's structure and ground state.", "Another structure of this formula, one from Alexandria in space group P6_3/mmc, lies 22 meV per atom below the crystal.", "DFT often gives a metal weak moments that the real one lacks, so this one's may not be real.", "In its magnetic order, a distortion shifts atoms by up to 0.01 Å, which is averaged out in the structure that is given."]}, "run_times": {"this_property": ["Our DFT code, r²SCAN single point with density of states (12 atoms, 240 k-points, 1,350-point k-mesh for the density of states, spin-polarised): 71 s on 16 vCPUs (Intel Xeon)."]}}